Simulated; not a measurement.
{"subject": "A step of wet etching: the Hf–O bond of Hf(OH)₃–OHf(OH)₃, attacked in water by F⁻, with 4 further water molecules", "context": "The cluster is a free molecule that stands for one site of HfO₂, with no lattice to hold it. A metal starts with at most four neighbours here, fewer than it has in many solids, and so may react far more easily than its film. Its levels include its uptake of water, which is taken to be fast, so they aren't like for like with a nonmetal's. It can take up only the case's own few waters, which it shares with any second metal, so it may still have too few. The etchant is met in ammonium fluoride and buffered HF. Clusters and etchants are crossed systematically, so this needn't be a workable etch, and one step's rate isn't a film's etch rate.", "cluster_smiles": "[OH][Hf]([OH])([OH])[O:2][Hf:1]([OH])([OH])[OH]", "etchant_smiles": "[F-:3]", "numbered_atoms": "1 is the centre, 2 leaves it, and 3 or an atom like it attacks. Protons on N, O, S and halogens are free to move, so the names are of the starting forms.", "total_charge": -1, "method": {"search": "A learned potential (OrbMol-v2), with a correction for the solvent that we fitted to DFT, searched at random for the complexes, intermediates and saddles, with protons passing directly or by way of the other molecules. It kept only paths on which the named etchant breaks the named bond, though a water may bind the centre too, and which leave the cluster's other bonds whole. So an attack by another of the molecules, on another bond or on a capping group may be faster. It also left out structures with a further bridge to a metal, which can be much lower. Most of that search ran on a quicker network that we taught to copy the potential, which then refined the lowest. A second search tried more of the waters on each metal, and other ways of sharing them and their protons, at the minima and saddles of the likelier paths, and a third did so again at those that then seemed to decide the barrier. DFT converged those that seemed clearly lower, and ωB97M-V chose among them. B3LYP-D4 binds each of a metal's ligands about 10 kJ/mol more weakly than ωB97M-V. That, and its liking for H₃O⁺, were then allowed for in choosing those forms, the paths and the side wells. All structures are closed shells, so no path by way of radicals, or of the solid's own electrons and holes, was searched.", "structures_and_vibrations": "B3LYP-D4 in PySCF, in a C-PCM continuum of water with SMD's radii (but at least 2 Å for metals), then converged the lowest candidates, followed each saddle downhill to both its ends by relaxations in short steps, and gave the vibrations, by differences of its forces. Its basis is def2-SVP on H to F, and def2-TZVP on heavier atoms without the main groups' f functions, with diffuse functions on N, chalcogens and halogens. Every structure, vibration and energy here is from DFT or beyond. ", "energies": "Final energies are single points by PySCF, in the def2-TZVPD basis with density fitting, in SMD's continuum of water at 25 °C, with SMD18's radii for Br and I and at least 2 Å for each metal. Elements past Kr have def2's scalar-relativistic core potentials, and there is no other relativity, no spin–orbit coupling and no counterpoise correction. The second continuum is C-PCM, with 1.2 times the van der Waals radii (1.32 Å for H, and at least 2.4 Å for metals) and no surface tensions. The values in a vacuum are on the same structures. There most ions with two or more negative charges don't bind their last electrons, which only the basis holds in. CCSD(T) is a composite estimate of its basis limit in a vacuum, with ωB97M-V's solvation energy added: Hartree–Fock in quadruple zeta, MP2's correlation extrapolated from triple and quadruple zeta (both by PySCF), and Psi4's DLPNO-CCSD(T) less its local MP2 in triple zeta, with its normal cut-offs, but for a tight one on pairs and looser ones on triples. The bases are jun-cc-pV(n+d)Z for H, B to F and Al to Cl, cc-pwCVnZ for the d block, and aug-cc-pwCVnZ less its highest diffuse shell for the heavier p block, with core potentials from Cu on. The d block's outer cores and the heavier p block's d shells are correlated, and other cores are frozen. On 14 small reactions of ours, the local approximation was 0.014 eV (0.6% of their mean size) from canonical CCSD(T) on average, and at most 0.04 eV (3%), and bound every complex a little too weakly.", "charges_and_bond_orders": "Charges, Wiberg's bond orders (both in intrinsic atomic orbitals) and frontier levels are ωB97M-V's in SMD. Atoms are numbered by their lines in that point's own structure, and angles are in degrees.", "free_energies": "A free energy adds to each method's energy the zero-point and thermal terms of a rigid rotor and harmonic oscillator, with Grimme's free-rotor entropy for soft modes, at 1 mol/L. Each state is the lowest arrangement that was found for it, with no symmetry number or entropy of conformers, so values are for one bond. Changes of conformer and of hydrogen bonds, the moves of protons away from an intermediate's centre or within the reactants' and products' complexes, and a metal's uptake of water are all taken to be fast.", "barriers_and_rates": "The barrier is the largest rise in free energy along the path, from the separate reactants, their complex, or any intermediate that is reached before that rise's top. B3LYP-D4, with estimated thermal terms, judges which minima off the path are so reached. But where such a minimum seemed deep enough to raise the barrier, and its way in lay within about 30 kJ/mol of that top, ωB97M-V at 25 °C settles it for all methods. Every method's barrier is along the path that is lowest by ωB97M-V, which needn't be its own lowest. Rates are Eyring's, with no tunnelling or recrossing. The continuum is that of pure water at 25 °C at every temperature, which is a rough stand-in for a hot or concentrated bath, and its own entropy is counted in the energy. Bringing molecules together costs a gas's entropy here, so a barrier from the separate reactants probably grows too fast with temperature, by roughly 15 kJ/mol in 100 K, and these rates give no reliable activation energy."}, "known_errors": "These calculations missed their check against measurements, in every method. On 31 measured rates of molecules in water, ωB97M-V's barriers are 13 kJ/mol (17%) off on average, which is over a hundredfold in rate. It orders 49 of 53 clearly different pairs of molecules' rates rightly, but its differences are about as far off as the measured ones are large. Against 19 etch rates of Si, Ge and their compounds, each taken as one site's barrier, it's 27 kJ/mol (30%) off, and orders only 16 of 21 clear pairs rightly, so it doesn't predict selectivities. Its 22 activation energies are 30 kJ/mol (51%) too low on average. No molecule tested an oxidation, fluoride's attack on Si, or any bond of Si or Ge but Si–O, and nothing tested HfO₂, ZrO₂, a low-k film or any III–V compound but AlN. For metals, ωB97M-V's barriers are 15 kJ/mol (29%) too low on average for eight exchanges on dissolved Al and Ga. Against nine etch rates of metals' oxides they are 44 (54%) too low, and order only 8 of 14 clear pairs rightly. In our own tests, three new searches in place of the one, with an earlier and less thorough way of following them up, moved 102 barriers by 4 kJ/mol (6%) on average, 13 of them by over 10, and by at most 26. Converging and vibrating the structures again in a triple-zeta basis on every atom moved 21 smaller cases' barriers by 1.2 kJ/mol (1.4%) on average, and by at most 4. The forces leave out the grid's response. Adding it, on a finer grid, moved 34 structures' free energies by 0.3 kJ/mol on average (0.4% of a typical barrier), and by at most 3.", "separate_reactants": {"about": "The zero of every level is the cluster alone at 1 mol/L, and the etchant together with its waters at 1 mol/L, each in the continuum. Its metal has taken up no more water there, so the other levels include any that it then binds. The etchant's waters are arranged as in a further search, for forms with fewer hydrogen bonds, whose softer vibrations lower the free energy. ", "cluster": {"centre": "Hf6", "centre's_charge": 1.86, "centre's_neighbours": [{"atoms": "Hf6–O5", "group": "O(Hf), which leaves", "length_ang": 1.968, "bond_order": 0.92, "charge": -0.86, "hydrogen_bonds_accepted": 0}, {"atoms": "Hf6–O7", "group": "OH", "length_ang": 1.984, "bond_order": 0.88, "charge": -0.87, "hydrogen_bonds_accepted": 0, "angle_from_the_leaving_atom": 113}, {"atoms": "Hf6–O8", "group": "OH", "length_ang": 2.009, "bond_order": 0.8, "charge": -0.87, "hydrogen_bonds_accepted": 1, "angle_from_the_leaving_atom": 103}, {"atoms": "Hf6–O9", "group": "OH", "length_ang": 1.998, "bond_order": 0.85, "charge": -0.88, "hydrogen_bonds_accepted": 0, "angle_from_the_leaving_atom": 109}], "highest_filled_eV": -10.87, "lowest_empty_eV": 0.514}, "etchant_with_its_waters": {"molecules": "F⁻ + 4 H₂O", "highest_filled_eV": -11.175, "imaginary_modes_counted_as_real_per_cm": ["52i", "10i"]}}, "mechanism": "binding first: the metal takes a new group, beside its waters or in place of one, and the bond breaks afterwards", "lowest_path_found": [{"point": "the reactants' complex", "molecules": "Hf₂H₁₄O₁₁ + F⁻", "free_energy_at_25_C_kJ_per_mol": {"ωB97M-V": -88.6, "PBE0-D3(BJ)": -57.3, "r²SCAN-D4": -83.4, "LC-ωPBE-D3(BJ)": -78.8, "ωB97M-V in C-PCM": -141.5}, "energy_without_thermal_terms_by_ωB97M-V_kJ_per_mol": -195.8, "centre": "Hf6", "centre's_charge": 1.72, "centre's_neighbours": [{"atoms": "Hf6–O5", "group": "OH(Hf), which leaves", "length_ang": 2.182, "bond_order": 0.45, "charge": -0.81, "hydrogen_bonds_accepted": 0}, {"atoms": "Hf6–O7", "group": "OH", "length_ang": 2.021, "bond_order": 0.83, "charge": -0.88, "hydrogen_bonds_accepted": 0, "angle_from_the_leaving_atom": 96}, {"atoms": "Hf6–O8", "group": "OH₂", "length_ang": 2.311, "bond_order": 0.32, "charge": -0.74, "hydrogen_bonds_accepted": 0, "angle_from_the_leaving_atom": 77}, {"atoms": "Hf6–O9", "group": "OH", "length_ang": 2.002, "bond_order": 0.87, "charge": -0.88, "hydrogen_bonds_accepted": 0, "angle_from_the_leaving_atom": 87}, {"atoms": "Hf6–O12", "group": "OH", "length_ang": 2.034, "bond_order": 0.8, "charge": -0.89, "hydrogen_bonds_accepted": 0, "angle_from_the_leaving_atom": 165}, {"atoms": "Hf6–O13", "group": "OH₂", "length_ang": 2.285, "bond_order": 0.34, "charge": -0.76, "hydrogen_bonds_accepted": 0, "angle_from_the_leaving_atom": 82}]}, {"point": "saddle 1", "what": "Between the two ends of its descents, Hf6–F10 forms.", "unstable_mode_per_cm": "105i", "that_mode_mostly_changes": ["Hf6–F10"], "free_energy_at_25_C_kJ_per_mol": {"ωB97M-V": -61.2, "PBE0-D3(BJ)": -25.7, "r²SCAN-D4": -55.7, "LC-ωPBE-D3(BJ)": -49.1, "ωB97M-V in C-PCM": -116.9}, "energy_without_thermal_terms_by_ωB97M-V_kJ_per_mol": -163.8, "centre": "Hf6", "centre's_charge": 1.71, "centre's_neighbours": [{"atoms": "Hf6–O5", "group": "OH(Hf), which leaves", "length_ang": 2.155, "bond_order": 0.49, "charge": -0.82, "hydrogen_bonds_accepted": 0}, {"atoms": "Hf6–O7", "group": "OH", "length_ang": 2.035, "bond_order": 0.8, "charge": -0.88, "hydrogen_bonds_accepted": 0, "angle_from_the_leaving_atom": 98}, {"atoms": "Hf6–O8", "group": "OH₂", "length_ang": 2.358, "bond_order": 0.28, "charge": -0.73, "hydrogen_bonds_accepted": 0, "angle_from_the_leaving_atom": 79}, {"atoms": "Hf6–O9", "group": "OH", "length_ang": 2.034, "bond_order": 0.81, "charge": -0.88, "hydrogen_bonds_accepted": 0, "angle_from_the_leaving_atom": 98}, {"atoms": "Hf6–F10", "group": "F", "length_ang": 2.806, "bond_order": 0.12, "charge": -0.68, "hydrogen_bonds_accepted": 3, "angle_from_the_leaving_atom": 75}, {"atoms": "Hf6–O12", "group": "OH", "length_ang": 2.03, "bond_order": 0.79, "charge": -0.9, "hydrogen_bonds_accepted": 0, "angle_from_the_leaving_atom": 155}, {"atoms": "Hf6–O13", "group": "OH₂", "length_ang": 2.288, "bond_order": 0.34, "charge": -0.75, "hydrogen_bonds_accepted": 0, "angle_from_the_leaving_atom": 84}]}, {"point": "intermediate 1", "what": "an intermediate with the bond whole, and a new group other than water on the metal", "molecules": "Hf₂H₁₂O₁₀F⁻ + H₂O", "free_energy_at_25_C_kJ_per_mol": {"ωB97M-V": -130.4, "PBE0-D3(BJ)": -98.2, "r²SCAN-D4": -122.1, "LC-ωPBE-D3(BJ)": -122.3, "ωB97M-V in C-PCM": -194.3}, "energy_without_thermal_terms_by_ωB97M-V_kJ_per_mol": -225.1, "centre": "Hf6", "centre's_charge": 1.75, "centre's_neighbours": [{"atoms": "Hf6–O5", "group": "OH(Hf), which leaves", "length_ang": 2.183, "bond_order": 0.46, "charge": -0.82, "hydrogen_bonds_accepted": 0}, {"atoms": "Hf6–O7", "group": "OH", "length_ang": 2.048, "bond_order": 0.73, "charge": -0.87, "hydrogen_bonds_accepted": 1, "angle_from_the_leaving_atom": 90}, {"atoms": "Hf6–O8", "group": "OH", "length_ang": 2.087, "bond_order": 0.62, "charge": -0.87, "hydrogen_bonds_accepted": 1, "angle_from_the_leaving_atom": 87}, {"atoms": "Hf6–O9", "group": "OH", "length_ang": 2.039, "bond_order": 0.79, "charge": -0.9, "hydrogen_bonds_accepted": 0, "angle_from_the_leaving_atom": 166}, {"atoms": "Hf6–F10", "group": "F", "length_ang": 2.028, "bond_order": 0.62, "charge": -0.61, "hydrogen_bonds_accepted": 0, "angle_from_the_leaving_atom": 92}, {"atoms": "Hf6–O12", "group": "OH₂", "length_ang": 2.268, "bond_order": 0.36, "charge": -0.74, "hydrogen_bonds_accepted": 0, "angle_from_the_leaving_atom": 77}]}, {"point": "saddle 2", "what": "Between the two ends of its descents, Hf6–O5 breaks.", "unstable_mode_per_cm": "59i", "that_mode_mostly_changes": ["O5–Hf6"], "free_energy_at_25_C_kJ_per_mol": {"ωB97M-V": -73.0, "PBE0-D3(BJ)": -41.3, "r²SCAN-D4": -70.8, "LC-ωPBE-D3(BJ)": -62.9, "ωB97M-V in C-PCM": -137.1}, "energy_without_thermal_terms_by_ωB97M-V_kJ_per_mol": -173.5, "centre": "Hf6", "centre's_charge": 1.72, "centre's_neighbours": [{"atoms": "Hf6–O5", "group": "OH(Hf), which leaves", "length_ang": 2.944, "bond_order": 0.11, "charge": -0.85, "hydrogen_bonds_accepted": 1}, {"atoms": "Hf6–O7", "group": "OH", "length_ang": 2.058, "bond_order": 0.77, "charge": -0.9, "hydrogen_bonds_accepted": 0, "angle_from_the_leaving_atom": 148}, {"atoms": "Hf6–O8", "group": "OH₂", "length_ang": 2.403, "bond_order": 0.27, "charge": -0.75, "hydrogen_bonds_accepted": 0, "angle_from_the_leaving_atom": 55}, {"atoms": "Hf6–O9", "group": "OH", "length_ang": 2.113, "bond_order": 0.59, "charge": -0.86, "hydrogen_bonds_accepted": 1, "angle_from_the_leaving_atom": 69}, {"atoms": "Hf6–F10", "group": "F", "length_ang": 2.045, "bond_order": 0.58, "charge": -0.63, "hydrogen_bonds_accepted": 0, "angle_from_the_leaving_atom": 131}, {"atoms": "Hf6–O11", "group": "OH", "length_ang": 2.049, "bond_order": 0.74, "charge": -0.92, "hydrogen_bonds_accepted": 0, "angle_from_the_leaving_atom": 76}, {"atoms": "Hf6–O14", "group": "OH", "length_ang": 2.119, "bond_order": 0.57, "charge": -0.88, "hydrogen_bonds_accepted": 1, "angle_from_the_leaving_atom": 80}]}, {"point": "the products' complex", "molecules": "HfH₈O₆ + HfH₆O₅F⁻", "free_energy_at_25_C_kJ_per_mol": {"ωB97M-V": -108.7, "PBE0-D3(BJ)": -79.8, "r²SCAN-D4": -106.1, "LC-ωPBE-D3(BJ)": -102.6, "ωB97M-V in C-PCM": -175.6}, "energy_without_thermal_terms_by_ωB97M-V_kJ_per_mol": -197.6, "centre": "Hf6", "centre's_charge": 1.72, "centre's_neighbours": [{"atoms": "Hf6–O5", "group": "OH₂(Hf), which leaves", "length_ang": 4.045, "bond_order": 0, "charge": -0.73, "hydrogen_bonds_accepted": 0}, {"atoms": "Hf6–O7", "group": "OH₂", "length_ang": 2.284, "bond_order": 0.34, "charge": -0.74, "hydrogen_bonds_accepted": 0}, {"atoms": "Hf6–O8", "group": "OH", "length_ang": 2.108, "bond_order": 0.59, "charge": -0.87, "hydrogen_bonds_accepted": 1}, {"atoms": "Hf6–O9", "group": "OH", "length_ang": 2.052, "bond_order": 0.74, "charge": -0.92, "hydrogen_bonds_accepted": 0}, {"atoms": "Hf6–F10", "group": "F", "length_ang": 2.042, "bond_order": 0.59, "charge": -0.63, "hydrogen_bonds_accepted": 0}, {"atoms": "Hf6–O12", "group": "OH", "length_ang": 2.034, "bond_order": 0.79, "charge": -0.9, "hydrogen_bonds_accepted": 0}, {"atoms": "Hf6–O13", "group": "OH", "length_ang": 2.118, "bond_order": 0.58, "charge": -0.86, "hydrogen_bonds_accepted": 1}]}], "barrier": {"at_25_C_kJ_per_mol": {"ωB97M-V": 57.4, "PBE0-D3(BJ)": 56.9, "r²SCAN-D4": 51.3, "LC-ωPBE-D3(BJ)": 59.3, "ωB97M-V in C-PCM": 57.2}, "range_over_the_methods_kJ_per_mol": 8.0, "that_range_as_percent_of_ωB97M-V's_barrier": 14, "by_ωB97M-V_it_runs": "from intermediate 1 to saddle 2", "its_parts_by_ωB97M-V_kJ_per_mol": {"energy_in_a_vacuum": 41.7, "the_continuum": 10.0, "zero_point_energy": 1.1, "thermal_enthalpy": -3.5, "minus_T_times_entropy": 8.1}, "the_same_rise_by_the_structures'_B3LYP-D4_kJ_per_mol": 61.3}, "rates": [{"celsius": 25, "barrier_by_ωB97M-V_kJ_per_mol": 57.4, "log10_of_the_rate_per_second_with_1_mol_per_L_of_etchant": {"ωB97M-V": 2.7, "PBE0-D3(BJ)": 2.8, "r²SCAN-D4": 3.8, "LC-ωPBE-D3(BJ)": 2.4, "ωB97M-V in C-PCM": 2.8}}, {"celsius": 80, "barrier_by_ωB97M-V_kJ_per_mol": 58.5, "log10_of_the_rate_per_second_with_1_mol_per_L_of_etchant": {"ωB97M-V": 4.2, "PBE0-D3(BJ)": 4.3, "r²SCAN-D4": 5.1, "LC-ωPBE-D3(BJ)": 3.9, "ωB97M-V in C-PCM": 4.2}}], "other_minima": [{"point": "intermediate 2", "what": "an intermediate with the bond whole, and a new group other than water on the metal", "molecules": "Hf₂H₁₂O₁₀F⁻ + H₂O", "free_energy_at_25_C_kJ_per_mol": {"ωB97M-V": -108.9, "PBE0-D3(BJ)": -79.2, "r²SCAN-D4": -104.2, "LC-ωPBE-D3(BJ)": -98.6, "ωB97M-V in C-PCM": -176.8}, "energy_without_thermal_terms_by_ωB97M-V_kJ_per_mol": -210.6, "centre": "Hf6", "centre's_charge": 1.69, "centre's_neighbours": [{"atoms": "Hf6–O5", "group": "O(Hf), which leaves", "length_ang": 1.998, "bond_order": 0.82, "charge": -0.89, "hydrogen_bonds_accepted": 0}, {"atoms": "Hf6–O8", "group": "OH₂", "length_ang": 2.314, "bond_order": 0.32, "charge": -0.72, "hydrogen_bonds_accepted": 0, "angle_from_the_leaving_atom": 82}, {"atoms": "Hf6–O9", "group": "OH", "length_ang": 2.09, "bond_order": 0.64, "charge": -0.88, "hydrogen_bonds_accepted": 1, "angle_from_the_leaving_atom": 95}, {"atoms": "Hf6–F10", "group": "F", "length_ang": 2.061, "bond_order": 0.56, "charge": -0.64, "hydrogen_bonds_accepted": 0, "angle_from_the_leaving_atom": 163}, {"atoms": "Hf6–O11", "group": "OH", "length_ang": 2.131, "bond_order": 0.56, "charge": -0.88, "hydrogen_bonds_accepted": 1, "angle_from_the_leaving_atom": 90}, {"atoms": "Hf6–O14", "group": "OH", "length_ang": 2.074, "bond_order": 0.71, "charge": -0.93, "hydrogen_bonds_accepted": 0, "angle_from_the_leaving_atom": 96}]}], "ways_into_side_wells": [{"from": "intermediate 1", "to": "intermediate 2", "point": "saddle 3", "what": "Between the two ends of its descents, H18 moves from O11 to O7 and H27 moves from O5 to O11.", "unstable_mode_per_cm": "516i", "that_mode_mostly_changes": ["O11–H27", "O5–H27"], "free_energy_at_25_C_kJ_per_mol": {"ωB97M-V": -84.0, "PBE0-D3(BJ)": -60.8, "r²SCAN-D4": -88.8, "LC-ωPBE-D3(BJ)": -80.4, "ωB97M-V in C-PCM": -144.7}, "energy_without_thermal_terms_by_ωB97M-V_kJ_per_mol": -167.6, "centre": "Hf6", "centre's_charge": 1.75, "centre's_neighbours": [{"atoms": "Hf6–O5", "group": "OH(Hf), which leaves", "length_ang": 2.107, "bond_order": 0.58, "charge": -0.86, "hydrogen_bonds_accepted": 0}, {"atoms": "Hf6–O7", "group": "OH₂", "length_ang": 2.277, "bond_order": 0.36, "charge": -0.76, "hydrogen_bonds_accepted": 0, "angle_from_the_leaving_atom": 83}, {"atoms": "Hf6–O8", "group": "OH", "length_ang": 2.051, "bond_order": 0.75, "charge": -0.91, "hydrogen_bonds_accepted": 0, "angle_from_the_leaving_atom": 92}, {"atoms": "Hf6–O9", "group": "OH", "length_ang": 2.077, "bond_order": 0.66, "charge": -0.85, "hydrogen_bonds_accepted": 1, "angle_from_the_leaving_atom": 96}, {"atoms": "Hf6–F10", "group": "F", "length_ang": 2.027, "bond_order": 0.63, "charge": -0.61, "hydrogen_bonds_accepted": 0, "angle_from_the_leaving_atom": 167}, {"atoms": "Hf6–O14", "group": "OH", "length_ang": 2.122, "bond_order": 0.57, "charge": -0.89, "hydrogen_bonds_accepted": 1, "angle_from_the_leaving_atom": 87}], "other_changing_bonds": [{"atoms": "O5–H27", "length_ang": 1.124, "bond_order": 0.5}, {"atoms": "O7–H18", "length_ang": 1.076, "bond_order": 0.57}, {"atoms": "O11–H18", "length_ang": 1.417, "bond_order": 0.27}, {"atoms": "O11–H27", "length_ang": 1.335, "bond_order": 0.33}]}], "net_reaction": {"about": "That bond's reaction with the neutral reagent, between separate molecules in the continuum with no explicit water, each at 1 mol/L but for water, which is pure. Against eight measured equilibria, ωB97M-V's net reactions are 28 kJ/mol (109%) too favourable for the four in which HF replaces a borate's OH, and 6 (47%) off on average for the rest. Against the NBS tables (Wagman et al., J. Phys. Chem. Ref. Data 11, Suppl. 2, 1982), ωB97M-V in SMD hydrates a lone HF 14 kJ/mol (43%) too weakly, and a water 4 kJ/mol (16%) too strongly, which by itself makes the side with HF too high.", "smiles": "F + [OH][Hf]([OH])([OH])[O][Hf]([OH])([OH])[OH] >> [OH][Hf]([OH])([OH])[F] + [OH][Hf]([OH])([OH])[OH]", "free_energy_at_25_C_kJ_per_mol": {"ωB97M-V": -49.7, "PBE0-D3(BJ)": -47.3, "r²SCAN-D4": -50.1, "LC-ωPBE-D3(BJ)": -52.9, "CCSD(T)": -40.8, "ωB97M-V in C-PCM": -46.7}, "energy_without_thermal_terms_by_ωB97M-V_kJ_per_mol": -29.5}, "other_saddles_or_held_points": {"about": "These are the structures' own B3LYP-D4 energies, with no thermal terms, above the reactants' complex. None is on the paths above.", "list": [{"between": ["the products' complex", "an intermediate with the bond whole, and a new group other than water on the metal"], "is_a_saddle": true, "energy_kJ_per_mol": 24.3, "changing_bonds_ang": ["O–Hf 2.84"]}, {"between": ["the reactants' complex", "intermediate 2"], "is_a_saddle": true, "energy_kJ_per_mol": 33.1, "changing_bonds_ang": ["Hf–F 2.97"]}, {"between": ["intermediate 1", "an intermediate with the bond whole, and a new group other than water on the metal"], "is_a_saddle": true, "energy_kJ_per_mol": 35.1, "changing_bonds_ang": ["Hf–O 2.62", "O–H 1.28", "O–H 1.22", "O–H 1.15", "O–H 1.21"]}]}, "starts_in_the_search": 10387, "series": ["M(OH)₃–OM(OH)₃, in which what changes is the element M", "Hf(OH)₃ bound to a metal through O, in which what changes is the group that leaves", "Hf(OH)₃–OHf(OH)₃ with each etchant"], "structures_ang": {"the separate cluster": ["O -1.800 1.002 2.934", "Hf -0.548 -0.175 1.911", "O -1.511 -1.560 0.855", "O 0.728 -0.978 3.224", "O 0.408 0.819 0.498", "Hf 0.603 0.547 -1.441", "O 2.437 0.015 -1.981", "O -0.698 -0.933 -1.832", "O 0.066 2.229 -2.377", "H -2.575 1.449 2.565", "H -1.360 -1.530 -0.115", "H 1.362 -1.684 3.034", "H 3.184 -0.222 -1.414", "H -0.691 -1.492 -2.621", "H 0.396 2.512 -3.241"], "the reactants' complex": ["O 2.849 1.718 0.314", "Hf 1.235 1.282 -0.896", "O 1.563 3.011 -1.940", "O -0.471 0.867 -2.085", "O 0.726 -0.166 0.648", "Hf -0.453 -1.995 0.487", "O 0.685 -3.091 1.747", "O -1.369 -0.972 2.346", "O 0.491 -2.344 -1.244", "F -2.227 1.213 1.412", "O -0.273 2.443 0.377", "O -1.959 -3.357 0.375", "O -1.930 -0.561 -0.505", "O 2.171 -0.169 -2.014", "H 3.433 2.470 0.149", "H 2.214 3.668 -1.659", "H -0.341 0.425 -2.936", "H 0.541 -3.173 2.699", "H -2.076 -1.465 2.789", "H 1.125 -1.676 -1.589", "H -1.063 1.969 0.807", "H -0.612 3.266 -0.007", "H -1.748 -0.062 2.109", "H -2.803 -3.193 -0.067", "H -1.415 -0.025 -1.204", "H -2.218 0.132 0.146", "H 3.096 -0.372 -1.814", "H 0.829 0.159 1.554"], "saddle 1": ["O 2.422 2.042 0.702", "Hf 1.670 1.076 -0.972", "O 2.129 2.560 -2.288", "O 0.649 -0.212 -2.319", "O 0.667 -0.048 0.633", "Hf -0.945 -1.424 1.020", "O -0.142 -3.048 0.095", "O -1.417 0.297 2.561", "O -0.256 -2.193 2.772", "F -2.220 0.970 0.300", "O -0.338 2.160 -0.864", "O -2.892 -1.964 1.218", "O -1.469 -1.050 -1.175", "O 3.362 -0.017 -1.235", "H 3.018 2.793 0.576", "H 1.635 3.384 -2.388", "H 1.143 -0.946 -2.708", "H 0.399 -3.676 0.592", "H -1.891 0.855 1.886", "H 0.184 -3.052 2.819", "H -0.681 2.597 -1.657", "H -1.122 1.712 -0.397", "H -2.069 0.061 3.240", "H -3.643 -1.503 0.823", "H -0.634 -0.748 -1.696", "H -2.015 -0.244 -1.081", "H 3.439 -0.692 -1.923", "H 1.016 0.308 1.466"], "intermediate 1": ["O -0.727 -0.004 1.913", "Hf -1.357 1.490 0.269", "O -2.325 2.401 1.805", "O -2.830 0.109 -0.237", "O -0.149 0.176 -1.000", "Hf 1.642 -1.071 -0.935", "O 0.560 -2.654 -1.653", "O 1.116 -1.541 1.029", "O 3.508 -1.844 -0.662", "F 2.184 -0.490 -2.801", "O -1.902 2.825 -1.160", "O 2.419 0.945 -0.245", "O -2.126 -2.519 -0.767", "O 0.528 2.398 0.612", "H -0.436 0.401 2.744", "H -2.383 2.067 2.710", "H -3.716 0.182 0.146", "H 0.521 -2.854 -2.599", "H 0.023 -0.639 1.623", "H 3.826 -2.208 0.174", "H -1.423 3.651 -1.307", "H 3.167 0.934 0.370", "H 1.750 -1.861 1.685", "H 1.699 1.580 0.147", "H -1.189 -2.520 -1.065", "H -2.349 -1.574 -0.581", "H 0.699 2.812 1.469", "H -0.730 -0.192 -1.685"], "saddle 2": ["O 0.487 0.761 1.818", "Hf 1.112 1.999 0.005", "O 3.080 1.732 0.425", "O -1.128 2.073 -0.420", "O 0.876 0.077 -0.830", "Hf -1.086 -2.078 -0.412", "O -3.016 -2.745 -0.660", "O 1.283 -2.309 -0.083", "O -2.051 -0.243 -0.823", "F -0.875 -3.978 0.312", "O -0.431 -2.391 -2.328", "O 0.774 3.579 1.247", "O 1.342 3.019 -1.735", "O -0.905 -1.358 1.572", "H 0.156 1.250 2.585", "H 3.596 2.337 0.973", "H -1.553 1.138 -0.577", "H -3.135 -3.686 -0.467", "H 1.429 -1.338 -0.303", "H -1.690 2.547 0.210", "H 0.501 -2.476 -2.569", "H 1.519 -2.415 0.851", "H -0.528 -1.979 2.213", "H 0.247 3.614 2.056", "H 0.892 0.050 -1.797", "H 2.209 3.172 -2.136", "H -3.017 -0.262 -0.854", "H -0.089 -0.091 1.728"], "the products' complex": ["O -3.896 -0.387 -0.302", "Hf -2.110 -1.370 -0.502", "O -1.093 0.330 -1.594", "O -2.779 -3.019 0.486", "O -1.567 -0.081 1.259", "Hf 2.169 1.357 0.677", "O 1.953 -0.609 -0.465", "O 0.538 1.943 -0.523", "O 3.570 1.796 -0.757", "F 3.611 0.446 1.801", "O -0.126 -2.044 -0.211", "O 2.216 3.132 1.668", "O 0.791 0.439 1.998", "O -2.462 -2.067 -2.376", "H -4.192 0.138 0.452", "H -0.815 0.202 -2.512", "H -2.205 -3.775 0.668", "H 2.218 -0.626 -1.396", "H 0.129 2.807 -0.376", "H 4.446 1.400 -0.851", "H 1.108 -1.198 -0.371", "H 0.045 -2.729 0.451", "H -0.428 0.997 -1.158", "H 2.771 3.880 1.409", "H -0.596 0.124 1.568", "H 1.091 -0.186 2.672", "H -2.275 -1.587 -3.194", "H -2.113 0.688 1.476"], "intermediate 2": ["O 0.230 0.905 1.846", "Hf 0.659 1.642 -0.297", "O 2.619 1.047 -0.013", "O -1.626 2.002 -0.286", "O 0.096 -0.190 -0.864", "Hf -1.256 -1.611 -0.483", "O 2.790 -1.574 0.530", "O 0.650 -2.912 -0.308", "O -2.885 -0.302 -0.455", "F -2.162 -3.398 0.003", "O -1.054 -1.262 1.610", "O 0.740 3.467 0.671", "O 0.835 2.445 -2.164", "O -1.549 -2.182 -2.455", "H -0.210 1.532 2.438", "H 3.226 1.594 0.505", "H -2.183 1.157 -0.333", "H 3.614 -1.891 0.130", "H 2.756 -0.594 0.323", "H -2.002 2.556 0.414", "H -1.690 -1.547 2.279", "H 0.597 -3.722 0.222", "H -0.327 0.036 1.850", "H 0.394 3.733 1.532", "H 1.470 -2.420 -0.003", "H 0.962 3.394 -2.298", "H -3.463 -0.300 -1.231", "H -1.231 -1.606 -3.163"], "saddle 3": ["O -0.659 -2.145 -0.291", "Hf -1.912 -0.238 -0.439", "O -2.691 -0.548 1.409", "O -3.228 -1.386 -1.474", "O -0.164 0.611 0.368", "Hf 1.914 0.444 0.055", "O 1.981 0.823 2.300", "O 2.095 2.471 -0.205", "O 1.779 0.054 -1.980", "F 3.922 0.214 0.205", "O -0.338 1.630 2.589", "O -2.820 1.524 -0.886", "O -0.765 -0.109 -2.439", "O 1.710 -1.618 0.514", "H -0.661 -2.756 -1.043", "H -3.477 -1.092 1.558", "H -3.117 -2.085 -2.130", "H 1.002 1.169 2.579", "H 2.917 2.977 -0.192", "H 2.132 -0.787 -2.305", "H -0.873 1.061 3.161", "H 2.171 0.042 2.841", "H 2.410 -2.264 0.352", "H -2.478 2.368 -0.561", "H -1.055 0.596 -3.038", "H 0.242 -0.012 -2.331", "H -0.353 1.081 1.371", "H 0.316 -2.026 0.010"]}, "run_times": ["search by a learned potential (OrbMol-v2) plus a model of solvation (28 atoms): 856 s on 32 vCPUs (AMD EPYC).", "convergence of saddles, with the descents to their ends, by B3LYP-D4 in C-PCM water, in PySCF, 15 runs (28 atoms): 669 to 1,587 s each on 16 vCPUs (AMD EPYC, Intel Xeon).", "relaxation of the lowest candidates by B3LYP-D4 in C-PCM water, in PySCF, 6 runs (28 atoms): 367 to 1,235 s each on 16 vCPUs (AMD EPYC, Intel Xeon).", "search by a learned potential (OrbMol-v2) plus a model of solvation, 5 runs (13 to 28 atoms): 150 to 2,095 s each on 16 vCPUs (AMD EPYC, Intel Xeon).", "vibrations by B3LYP-D4 in C-PCM water, in PySCF, 9 runs (28 atoms): 877 to 1,408 s each on 32 vCPUs (AMD EPYC, Intel Xeon).", "def2-TZVPD single points in PySCF, in four functionals in SMD water, and in ωB97M-V also in C-PCM and a vacuum, 17 runs (28 atoms): 730 to 1,318 s each on 8 vCPUs (AMD EPYC, Intel Xeon).", "relaxation of the lowest candidates by B3LYP-D4 in C-PCM water, in PySCF (15 atoms): 427 s on 8 vCPUs (AMD EPYC).", "vibrations by B3LYP-D4 in C-PCM water, in PySCF (15 atoms): 311 s on 16 vCPUs (AMD EPYC).", "relaxation of the lowest candidates by B3LYP-D4 in C-PCM water, in PySCF, 4 runs (2 to 13 atoms): 12 to 189 s each on 4 vCPUs (AMD EPYC).", "vibrations by B3LYP-D4 in C-PCM water, in PySCF, 4 runs (2 to 13 atoms): 7 to 176 s each on 4 vCPUs (AMD EPYC).", "search by a learned potential (OrbMol-v2) plus a model of solvation, 3 runs (2 to 9 atoms): 11 to 290 s each on 4 vCPUs (AMD EPYC).", "def2-TZVPD single points in PySCF, in four functionals in SMD water, and in ωB97M-V also in C-PCM and a vacuum, 5 runs (2 to 15 atoms): 11 to 422 s each on 4 vCPUs (AMD EPYC)."]}